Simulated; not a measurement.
{"formula": "CaF2", "space_group": "Fm-3m", "property": "the elastic constants, and the bulk, shear and Young's moduli", "method": {"name": "small strains, starting from the crystal as relaxed in r²SCAN", "program": "our DFT code", "run_in": "r²SCAN", "as_run": ["Our DFT code strained the relaxed crystal, in r²SCAN."], "in_general": "The cell is strained slightly along each independent direction, its atoms are relaxed, and the elastic constants are read from the stresses, in the ground state's own method and magnetic order. The moduli are Hill's means for a dense polycrystal at 0 K. They say how a perfect crystal gives at first, and nothing of when it yields or breaks. Our DFT code, VASP or ABINIT gives the forces and stresses, and our own scripts fit the constants to them. Outside our DFT code they also relax the atoms, and they correct VASP's stress for its cutoff."}, "notes": ["Our DFT code strained the relaxed crystal, in r²SCAN."], "values": {"bulk_modulus_in_GPa": 90, "shear_modulus_in_GPa": 44, "Young's_modulus_in_GPa": 114}, "structure": {"cell": {"a": 5.439}, "sites": [["Ca", "4a", 0, 0, 0], ["F", "8c", 0.25, 0.25, 0.25]], "relaxed_in": "r²SCAN", "starting_structure": "a measured one from the Crystallography Open Database"}, "notes_on_the_results": {"notes": ["Elastic constants in GPa (atoms relaxed under strains of about 1%): C₁₁ = 172, C₁₂ = 48.6, C₄₄ = 35.4.", "A polycrystal, by Hill's mean: bulk modulus 89.7 GPa, shear modulus 44.3 GPa, Young's modulus 114 GPa, Poisson's ratio 0.29."]}, "run_times": {"this_calculation": ["Our DFT code, r²SCAN relaxation in a fixed cell for the elastic constants, 2 runs (3 atoms, 432 k-points, 3 steps): 3 s each on 4 vCPUs (AMD EPYC 9R45)."]}}